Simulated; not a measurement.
{"formula": "Ca4Ti4GeSi3O20", "space_group": "P1", "property": "refractive index and optical absorption", "method": {"name": "r²SCAN by independent particles, moved to HSE06's gap, without excitons, local fields, phonons or spin–orbit coupling", "program": "dft", "known_error": "In our tests on 54 crystals with direct gaps over 1.2 eV, it missed the refractive index measured below the gap by 3% on average, while Abbe numbers were about a quarter too high, and absorption near the edge was often only half the measured."}, "notes": ["But for a few atoms, the crystal's cell is nearly 2 copies of a smaller one. The smaller cell's bands and phonon branches are folded into this one's zone, so a gap may be direct, or a state or mode lie at Γ, only by that folding.", "The onsets share the error of HSE06's gap. In our tests on 35 oxides of early transition metals to which it gave over 4 eV, HSE06's gap was always wider than the measured one, mostly an edge of absorption, by 1.0 eV on average.", "Coordinates of k are in the reciprocal axes of the conventional cell.", "The remaining notes are on the crystal's structure and ground state.", "The crystal's structure is within 0.1 Å of space group P2.", "In a wide-gap oxide of Ti, V, Nb, Ta, Mo or W, the gap in r²SCAN is typically 0 to 15% below the measured edge of absorption, by our tests."], "structure": {"cell": {"a": 6.599, "b": 7.066, "c": 8.742, "alpha": 90.02, "beta": 89.99, "gamma": 113.81}, "sites": [["Ca", "1a", 0, 0, 0], ["Ca", "1a", -0.0002, 0.5005, 0.6539], ["Ca", "1a", 0.5004, 0.9967, 0.4959], ["Ca", "1a", 0.5003, 0.497, 0.1569], ["Ti", "1a", -0.0013, 0.2523, 0.3237], ["Ti", "1a", 0.0009, 0.7489, 0.3231], ["Ti", "1a", 0.4978, 0.7426, 0.8293], ["Ti", "1a", 0.5023, 0.246, 0.8262], ["Ge", "1a", 0.0004, 0.9999, 0.6447], ["Si", "1a", 0.0001, 0.4996, 0.0062], ["Si", "1a", 0.4997, 0.4988, 0.508], ["Si", "1a", 0.4998, 0.9988, 0.1447], ["O", "1a", -0.0003, 0.4995, 0.3937], ["O", "1a", -0.0003, 0.9994, 0.2588], ["O", "1a", 0.0999, 0.3663, 0.113], ["O", "1a", 0.1097, 0.8569, 0.5345], ["O", "1a", 0.1848, 0.6587, 0.8908], ["O", "1a", 0.1896, 0.1731, 0.7719], ["O", "1a", 0.3129, 0.3405, 0.3923], ["O", "1a", 0.3143, 0.8393, 0.2599], ["O", "1a", 0.3997, 0.1322, 0.0392], ["O", "1a", 0.4007, 0.6324, 0.6149], ["O", "1a", 0.4995, 0.4993, 0.8994], ["O", "1a", 0.4998, 0.9994, 0.7568], ["O", "1a", 0.5988, 0.365, 0.6143], ["O", "1a", 0.6004, 0.8656, 0.0396], ["O", "1a", 0.6849, 0.1588, 0.26], ["O", "1a", 0.6863, 0.6581, 0.3927], ["O", "1a", 0.8111, 0.8263, 0.7714], ["O", "1a", 0.815, 0.3409, 0.8907], ["O", "1a", 0.8907, 0.1426, 0.5347], ["O", "1a", 0.8998, 0.6325, 0.1131]], "relaxed_in": "r²SCAN", "starting_structure": "a calculated one from the Materials Project"}, "values": {"refractive_index_at_long_wavelengths": 1.95, "electronic_permittivity": 3.81, "refractive_index_at_589_nm": 2.0, "refractive_index_at_589_nm_by_polarisation": {"perpendicular to the bc plane": 1.94, "along c": 1.95, "along b": 2.11}, "birefringence_at_long_wavelengths": 0.154, "birefringence_at_589_nm": 0.179, "abbe_number": 27, "onset_of_direct_absorption_at_1_per_μm_eV": 4.74, "onset_above_band_gap_eV": 0.14, "onset_of_direct_absorption_at_10_per_μm_eV": 4.96, "direct_absorption_at_589_nm_per_μm": 0, "efficiency_of_an_ideal_solar_cell_0.5_μm_thick_by_direct_absorption_percent": 0.0}, "ground_state": {"method": "r²SCAN", "program": "dft", "energy_above_hull_meV_per_atom": 1, "magnetic_order": "none"}, "notes_on_the_results": {"notes": ["Every transition is moved up by 1.20 eV, which makes the least direct gap 4.73 eV, as in HSE06. The band gap in HSE06 is 4.60 eV, and without phonons nothing is absorbed between the two.", "The transition across r²SCAN's least direct gap, at a point near k = (0, 0, 0.17), is weak: its Kane energy 2|p|²/m is 0.33 eV, as a mean over polarisations. The first transition at that point whose mean Kane energy is 1 eV or more lies 0.89 eV higher.", "Some polarisation reaches 1 per μm at 4.73 eV, and at 4.90 eV all of them do, a spread of 0.17 eV. The first polarisation lies at 9° from b and the last along c, 90° apart.", "Up to 12 eV, the mean ε₂, smoothed, has peaks of 5.8 at 5.7 eV and 3.4 at 11.2 eV."]}, "run_times": {"this_property": ["HSE06 single point with band energies (32 atoms, 18 k-points, bands at 8 k-points): 82 s on 16 vCPUs (AMD EPYC).", "r²SCAN single point with independent-particle optics, 2 runs (32 atoms, 48 k-points): 42 s (1 k-point for the optics, 92 empty bands) and 10 min (126 empty bands) on 16 vCPUs (AMD EPYC).", "Together these used 3.2 vCPU-hours."]}}